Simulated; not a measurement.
{"formula": "MnNi5", "space_group": "Cmmm", "property": "magnetocrystalline anisotropy and orbital moments", "method": {"name": "r²SCAN with spin–orbit coupling, in the projected form, by second variation, summed by tetrahedra", "program": "dft", "known_error": "On 20 ferromagnetic metals in our tests, given their measured structures and orders, it had the measured easy direction for 16 and the anisotropy constant within a factor of two for 10, but another order can reverse its sign. r²SCAN has no unique form for spins that can tilt. On 60 random magnets with small cells, in the DFT code but with smearing, older PAW data and coarser k-meshes, the spin–orbit part in its multicollinear form, which we trust less, differed from the projected form's by a median of 21%, and had the other sign for 6. In the projected form, second variation came within 10% of self-consistent runs for 56 of the 58 of those that had both."}, "notes": ["The anisotropy field is 2K/M, the magnetic hardness is √(K/μ₀M²), and the bound on the energy product is for a coercivity as large as that field.", "The anisotropy is for 0 K, and includes the dipolar energy. We haven't tested the orbital moments against measurements.", "An element's sites are numbered as they come in the structure.", "The remaining notes are on the crystal's structure and ground state.", "r²SCAN can give a metal moments that are too large, or that the real one lacks, and can choose the wrong order."], "values": {"anisotropy_constant_MJ_per_m3": 0.17, "anisotropy_energy_meV_per_magnetic_atom": 0.012, "easy_axis": "c", "hard_axis": "a", "direction_is_clear_of_the_k_point_error": true, "anisotropy_field_T": 0.34, "magnetic_hardness_parameter": 0.37, "bound_on_the_energy_product_kJ_per_m3": 246, "spin_magnetisation_T": 1.25, "orbital_moments_μB": {"spins along c": {"Mn": 0.015, "Ni1": 0.037, "Ni2": 0.046, "Ni3": 0.04}, "spins along b": {"Mn": 0.014, "Ni1": 0.037, "Ni2": 0.047, "Ni3": 0.043}}}, "structure": {"cell": {"a": 3.525, "b": 10.567, "c": 3.529}, "sites": [["Mn", "2a", 0, 0, 0], ["Ni", "2c", 0.5, 0, 0.5], ["Ni", "4i", 0, 0.332, 0], ["Ni", "4j", 0, 0.1701, 0.5]], "relaxed_in": "r²SCAN", "starting_structure": "a calculated one from the Alexandria database"}, "ground_state": {"method": "r²SCAN", "program": "dft", "energy_above_hull_meV_per_atom": 7, "magnetic_order": "ferromagnetic"}, "notes_on_the_results": {"notes": ["Spin–orbit coupling is added to the collinear state by second variation. In r²SCAN the spin moments within atomic spheres are Mn 3.54, Ni1 0.80, Ni2 0.78, Ni3 0.73 μB. The magnetic atoms are taken to be those of Mn, Ni1, Ni2 and Ni3.", "The easiest direction is c. Spins along b cost 0.0116 meV per magnetic atom more, and along a, the hardest, 0.0292. The barrier between the first two is K = 0.170 MJ/m³, to within about 0.027 from the k-points and how they are summed.", "In meV per magnetic atom, the energy along b less that along c is made of +0.0107 from spin–orbit coupling in second variation with smearing, −0.0034 from removing the smearing and +0.0043 from the dipolar fields between the atoms (without a sample's shape). Half the change in each element's spin–orbit energy is Mn +0.0077, Ni +0.0021. That splits what two elements cause together equally between them, and would add up to the first part if second order were exact.", "Orbital moments are means over a site's atoms, projected on orthogonalised (Löwdin) atomic orbitals, in second variation, and positive where parallel to the atom's spin.", "The dipolar part is summed over the spin density of the run without spin–orbit coupling. It leaves out each atom's field on itself, taking an atom to be all the points that lie nearest to it.", "In its projected form, r²SCAN sees the spin density only along the direction that is being tested, so a tilt of the spins away from that direction has no exchange field.", "The finest k-mesh has 4,608 points. The directions' energies are summed on it by tetrahedra, which have no smearing but converge more slowly with the k-mesh. The density, the spin and orbital moments and the elements' shares have a Gaussian smearing of 0.1 eV. The PAW data and the cutoff, of 528 eV, are the defaults of the DFT code."]}, "run_times": {"this_property": ["r²SCAN single point (6 atoms, 576 k-points, spin-polarised): 14 s on 4 vCPUs (Intel Xeon).", "NumPy and SciPy, dipolar sum over the spin density: 2 s on 4 vCPUs (Intel Xeon).", "r²SCAN single point with force-theorem magnetic anisotropy, continued from the converged state (6 atoms, 576 k-points, 4,608-point k-mesh for the non-self-consistent bands, spin-polarised): 2.2 min on 4 vCPUs (Intel Xeon).", "Together these used 9.7 vCPU-minutes."]}}